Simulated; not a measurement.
{"formula": "Ba2TiO4", "space_group": "I4/mmm", "property": "Seebeck coefficient against doping and temperature", "of": {"carriers": "electrons"}, "method": {"name": "Boltzmann equation at a constant relaxation time, on HSE06's bands with spin–orbit coupling, as our own script fitted them to its levels and r²SCAN's", "program": "The DFT code and BoltzTraP2 26.3.1", "known_error": "In our only tests with gaps over 1 eV in r²SCAN, on three oxides and TiCoSb, whose gaps reach 2.2 eV, it fell short of all 14 measured coefficients, typically by a third."}, "notes": ["BoltzTraP2 interpolated the bands from 221 k-points that symmetry leaves distinct, and misses further points near the edges by about 1 meV.", "Each mass is that of one parabolic band with as many electrons and the same conductivity or Seebeck coefficient.", "While one sign of carrier conducts, the coefficient depends on how the relaxation time changes with energy, and not on its length. The second set of values has scattering in proportion to the density of states, which in doped crystals missed measurements by more, nearly always falling short, and sometimes had the wrong sign.", "The highest power factor is sought among the dopings of 10¹⁷ to 10²¹ per cm³ that give the coefficient the carriers' own sign, and leave the Fermi level within 0.5 eV of the gap.", "Doping only moves the Fermi level in the static crystal's bands, which is crude at 10²¹ per cm³. Phonon drag and polarons are left out, and whether the crystal can be so doped or so heated isn't calculated.", "The remaining notes are on the crystal's structure and ground state.", "The gap in r²SCAN is typically 20 to 30% too narrow, by our tests."], "caution": "Some of these results are doubtful; see the notes after them.", "values": {"net_doping_per_cm3": [1e+18, 1e+19, 1e+20, 1e+21], "seebeck_coefficient_microvolt_per_K": {"300 K": [-541, -342, -146, -20], "600 K": [-600, -402, -204, -41], "900 K": [-635, -437, -239, -61]}, "seebeck_coefficient_with_scattering_by_density_of_states_microvolt_per_K": {"300 K": [-534, -336, -142, -16], "600 K": [-594, -396, -198, -32], "900 K": [-627, -429, -231, -48]}, "seebeck_coefficient_by_axis_microvolt_per_K": {"a": {"300 K": [-541, -342, -146, -20], "600 K": [-600, -402, -204, -41], "900 K": [-635, -437, -239, -61]}, "c": {"300 K": [-448, -250, -54, -57], "600 K": [-507, -309, -111, -246], "900 K": [-640, -514, -383, -667]}}, "conductivity_over_relaxation_time_1e18_per_ohm_m_s": {"300 K": [0.041, 0.41, 4.1, 35], "600 K": [0.04, 0.4, 3.9, 34], "900 K": [0.039, 0.38, 3.8, 33]}, "conductivity_over_relaxation_time_by_axis_1e18_per_ohm_m_s": {"a": {"300 K": [0.061, 0.61, 6.1, 52], "600 K": [0.06, 0.6, 5.9, 51], "900 K": [0.058, 0.58, 5.7, 50]}, "c": {"300 K": [2e-05, 0.00019, 0.001, 0.0015], "600 K": [9.2e-06, 8.8e-05, 0.00063, 0.0023], "900 K": [6.4e-06, 6.8e-05, 0.00059, 0.017]}}, "fermi_level_above_the_conduction_band_bottom_eV": {"300 K": [-0.11, -0.05, 0.03, 0.33], "600 K": [-0.26, -0.13, 0.0, 0.33], "900 K": [-0.42, -0.24, -0.04, 0.32]}, "conductivity_mass_in_electron_masses": {"300 K": [0.69, 0.69, 0.69, 0.81], "600 K": [0.71, 0.71, 0.72, 0.82], "900 K": [0.73, 0.73, 0.74, 0.84]}, "seebeck_mass_in_electron_masses": {"300 K": [1.4, 1.4, 1.3, 0.67], "600 K": [1.1, 1.1, 1.1, 0.68], "900 K": [1.0, 1.0, 0.96, 0.69]}, "highest_power_factor_over_relaxation_time_1e10_W_per_m_K2_s": {"300 K": 8.8, "600 K": 17, "900 K": 25}, "doping_at_that_power_factor_per_cm3": {"300 K": 8e+19, "600 K": 2e+20, "900 K": 2e+20}, "seebeck_coefficient_at_that_power_factor_microvolt_per_K": {"300 K": -168, "600 K": -169, "900 K": -171}, "gap_of_these_bands_eV": 3.28}, "structure": {"cell": {"a": 4.006, "c": 13.346}, "sites": [["Ba", "4e", 0, 0, 0.3554], ["Ti", "2a", 0, 0, 0], ["O", "4c", 0, 0.5, 0], ["O", "4e", 0, 0, 0.1478]], "relaxed_in": "r²SCAN", "starting_structure": "a calculated one from the Alexandria database"}, "ground_state": {"method": "r²SCAN", "program": "dft", "energy_above_hull_meV_per_atom": 15, "magnetic_order": "none"}, "notes_on_the_results": {"notes": ["The bands are r²SCAN's, corrected by a fit to HSE06's own levels at 53 k-points. Near the edges the fit misses a point that is left out of it by about 3 meV, on average.", "The bands have a gap of 3.28 eV, against a gap of 2.20 eV in r²SCAN with spin–orbit coupling.", "Within 0.3 eV of their bottom, the conduction bands have minima at Γ (one valley).", "The values without an axis are for grains of all orientations side by side. It can conduct under 5% as well along c as it does at best, so the coefficient there is of little use.", "The remaining notes are on the crystal's structure and ground state.", "The crystal lies 15 meV per atom above another structure of this formula, a measured one (COD 2107242) in space group P2_1/c."]}, "run_times": {"this_property": ["r²SCAN+SOC single point with band energies, 3 runs (7 atoms, 100 k-points): from 8 s (bands at 48 k-points) to 15 s (bands at 68 k-points) on 16 vCPUs (Intel Xeon), summing to 37 s.", "r²SCAN+SOC single point with band energies (7 atoms, 100 k-points, bands at 12 k-points): 15 s on 4 vCPUs (Intel Xeon).", "Gaussian-process model of a hybrid's correction to the bands, 3 runs: 2 s each on 4 vCPUs (AMD EPYC), summing to 6 s.", "HSE06+SOC single point with band energies, 2 runs (7 atoms, 75 k-points, light settings): 57 s (bands at 23 k-points) and 60 s (bands at 18 k-points) on 16 vCPUs (Intel Xeon).", "BoltzTraP2, band interpolation and Boltzmann transport (7 atoms, 9 bands, 221 irreducible k-points): 5 s on 4 vCPUs (AMD EPYC).", "BoltzTraP2, band interpolation and search for valleys (7 atoms, 9 bands, 221 irreducible k-points): 3 s on 4 vCPUs (AMD EPYC).", "Together these used 43 vCPU-minutes."]}}